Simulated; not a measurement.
{"step": "N2H4* + O* → NH2NH* + OH*", "face": "Ru(10-11)", "about": "Part of a network of reactions for the thermal atomic layer deposition of Ru on itself. The slab was cut from the crystal at rev-vdW-DF2's lattice (a = 2.711, c = 4.276 Å), and is 6.5 Å thick, with its lowest 50% of atoms held. In rev-vdW-DF2 its surface energy is 10% above that of the lowest face that was tried, (0001). In rev-vdW-DF2's tests of this slab with Cl, CO and an adatom, a finer k-mesh than the energies' moved an energy of adsorption by up to 0.02 eV (1.0%), a wider cell (where the site was the same) by 0.008 eV (0.4%), and more held layers by 0.09 eV (4.8%), where the percentages are of those energies' mean size.", "method": "Plane-wave PAW DFT in our DFT code. rev-vdW-DF2 made the structures and vibrations, from starts that learned potentials proposed, and r²SCAN+rVV10, optB88-vdW and RPBE are single points on those structures. optB88-vdW is close kin to rev-vdW-DF2, so their agreement shows little, and RPBE has no dispersion, so it binds large fragments too weakly. A star marks what is adsorbed. Each fragment is alone in its cell on a clean face, where a film that grows is crowded and rough. Energies are electronic, with no zero-point energy unless they say so. The slab is Ru56, with its lowest 28 atoms held, in a cell of 0.93 nm² by 22.5 Å, with a dipole correction. Its k-mesh is 2×2 shifted for structures and 3×3 for energies, which are extrapolated from a Gaussian smearing of 0.2 eV. Each energy had a search for lower electronic states. rev-vdW-DF2's also tested for a magnet, and the other methods have spin only where it found one. Wavenumbers are with the slab held still, so by the reduced mass the stretch of a bond to one of its atoms is too low, by up to about half where that atom is much the lighter. Reactants and products are each at their lowest found, and apart, from runs that aren't among those timed here. Atoms count as bonded within 1.22 times the sum of their covalent radii plus 0.1 Å, and hollows of different stacking aren't told apart.", "search": "The learned potential PET-MAD began 18 scans and 40 guesses with the bonds half made, and refined the lowest, which it also tried at 24 other places. Another learned potential climbed from 32 copies of the lowest tops. DFT tried 4 of the lowest paths, and a lower one may exist. Moves between sites and conformers are taken to be faster than the step. One calculator jumped between all these structures, which is the likely cause of any warning on its trajectory's energy.", "known_errors": ["Against 15 barriers of small molecules on Ru, Rh, Ir and NiAl, derived from measurements (three are those of functionals that match molecular beams, one of them RPBE), the mean absolute error was 0.41 eV (46% of the mean size) in rev-vdW-DF2, 0.50 (55%) in r²SCAN+rVV10, 0.35 (39%) in optB88-vdW and 0.16 (18%) in RPBE. On average rev-vdW-DF2 put the 7 from the gas 0.56 eV (77%) too low, the 5 splittings on the surface 0.29 eV (31%) too low and the 3 recombinations 0.28 eV (22%) too high. In rev-vdW-DF2, 29 differences between them of over 0.2 eV (0.87 on average) were 58% off, and 86% had the right sign. So rev-vdW-DF2 missed our pass mark (0.2 eV and 25%, with differences under 50% off and 85% right in sign). RPBE met it. Trends between faces are barely tested. No measured case had a halogen, a precursor or a large ligand, or was on Mo or a silicide.", "A random 162 steps were searched again on PET-MAD alone, about three times as hard and from another seed. In rev-vdW-DF2 its top was over 0.1 eV lower (about 14% of a typical barrier) in 24, and that much higher in 11. Only 10 of the lower ones were converged saddles that lead to the products, and those were at most 0.5 eV lower.", "As a test of the program alone, VASP made r²SCAN+rVV10 single points on the same structures for 1099 steps of smaller fragments without spin. Its barriers differed from our DFT code's by a mean 0.004 eV (0.6% of their mean size), and by at most 0.03."], "outcome": "The top is a saddle that was converged on DFT's forces, with a negative curvature along its mode. DFT relaxations from its two sides gave the structures before and after it. Those could stop at 0.05 eV/Å, so either may be a shelf and no true minimum.", "top_above_the_reactants_eV": {"rev-vdW-DF2": 0.57, "r²SCAN+rVV10": 0.58, "optB88-vdW": 0.55, "RPBE": 0.67, "range": "0.12 eV, 20% of their mean size (0.03 eV without RPBE)"}, "reaction_energy_eV": {"rev-vdW-DF2": -0.29, "r²SCAN+rVV10": -0.39, "optB88-vdW": -0.26, "RPBE": -0.11, "range": "0.28 eV, 107% of their mean size (0.13 eV without RPBE)", "signs": "agree"}, "rates": {"about": "By transition-state theory, at kT/h over the highest in free energy of the top and the two sides, with no tunnelling, diffusion or count of equivalent paths. Where two fragments meet, a constant is per site, and is to be multiplied by both coverages. The adsorbate's atoms vibrate harmonically on a rigid slab, with imaginary modes and those under 50 cm⁻¹ raised to that, which understates the entropy of what is loosely bound.", "°C": [200, 300, 400], "forward": {"rev-vdW-DF2_zero_point_change_to_the_top_eV": -0.14, "rev-vdW-DF2_prefactor_over_the_top_at_300_°C_per_s": "2.7e+12", "log10_rate_constant_per_s": {"rev-vdW-DF2": [7.8, 8.6, 9.2], "r²SCAN+rVV10": [7.6, 8.5, 9.1], "optB88-vdW": [8.0, 8.8, 9.3], "RPBE": [6.7, 7.7, 8.4], "range": [1.3, 1.1, 0.9], "range_without_RPBE": [0.4, 0.3, 0.2]}}, "backward": {"rev-vdW-DF2_zero_point_change_to_the_top_eV": -0.09, "rev-vdW-DF2_prefactor_over_the_top_at_300_°C_per_s": "5.4e+12", "log10_rate_constant_per_s": {"rev-vdW-DF2": [4.5, 6.0, 7.0], "r²SCAN+rVV10": [3.3, 5.0, 6.1], "optB88-vdW": [5.1, 6.4, 7.3], "RPBE": [5.3, 6.6, 7.5], "range": [2.0, 1.6, 1.4], "range_without_RPBE": [1.8, 1.4, 1.2]}}}, "in_rev-vdW-DF2": {"apart": {"N2H4*": "N to 1 Ru (×2)", "O*": "O to 3 Ru", "NH2NH*": "N to 2 Ru; N to 1 Ru", "OH*": "O to 3 Ru"}, "along_the_path": {"before": {"eV_against_the_top_on_the_structures_mesh": -0.17, "parting_N1–H3_Å": 1.05, "forming_H3–O7_Å": 1.73, "bonded": "N to 1 Ru (×2); O to 2 Ru"}, "top": {"eV_against_the_top_on_the_structures_mesh": 0.0, "parting_N1–H3_Å": 1.31, "forming_H3–O7_Å": 1.2, "bonded": "N to 1 Ru (×2); O to 2 Ru"}, "after": {"eV_against_the_top_on_the_structures_mesh": -0.1, "parting_N1–H3_Å": 1.82, "forming_H3–O7_Å": 1.0, "bonded": "N to 1 Ru (×2); O to 2 Ru"}}, "at_the_top": {"bonds_to_the_slab_Å": {"N1–Ru(s)": [2.1], "N4–Ru(s)": [2.18], "O7–Ru(s)": [2.0, 2.03]}, "own_bonds_Å": {"N1–H2": 1.03, "N1–H3": 1.31, "N1–N4": 1.47, "N4–H5": 1.03, "N4–H6": 1.03, "H3–O7": 1.2}, "bader_charge_e": -0.72, "bader_charges_e": {"N1": -0.72, "H2": 0.36, "H3": 0.54, "N4": -0.7, "H5": 0.39, "H6": 0.38, "O7": -0.99}, "work_function_eV": {"clean": 5.2, "with_it": 4.15}, "d_band_centre_of_the_bonded_atoms_when_clean_eV": -1.38, "largest_move_of_a_slab_atom_Å": 0.15, "wavenumbers_cm-1": "1040i 145 187 206 320 372 469 492 543 642 704 847 1057 1165 1277 1365 1495 1548 3292 3356 3385", "structure_Å": "N1 0.00 0.00 1.81; H2 -0.19 0.76 2.47; H3 -0.79 -1.05 1.78; N4 1.34 -0.55 2.06; H5 1.25 -1.42 2.60; H6 1.92 0.11 2.58; O7 -1.21 -2.11 1.43; Ru(s) -0.07 0.49 -0.23; Ru(s) 2.17 -0.87 0.07; Ru(s) -0.11 -2.30 -0.26; Ru(s) -2.75 -2.22 0.14"}}, "run_times": ["a search for a fragment's poses with the learned potential PET-MAD (62 atoms): 149 s on 16 vCPUs (AMD EPYC).", "a search for a step's saddles with the learned potential PET-MAD (63 atoms): 848 s on 16 vCPUs (AMD EPYC).", "rev-vdW-DF2 search for a saddle and its ends in our DFT code, with the learned potential PET-MAD choosing the steps, 2 runs (63 atoms): 241 to 1,273 s each on 16 vCPUs (AMD EPYC, Intel Xeon).", "rev-vdW-DF2 relaxation of a slab in our DFT code (56 atoms): 27 s on 16 vCPUs (AMD EPYC).", "rev-vdW-DF2 single point on a slab in our DFT code, with a search for lower electronic states, 3 runs (56 to 63 atoms): 19 to 731 s each on 16 vCPUs (AMD EPYC, Intel Xeon).", "r²SCAN+rVV10 single point on a slab in our DFT code, with a search for lower electronic states, 2 runs (56 to 63 atoms): 111 to 134 s each on 16 vCPUs (AMD EPYC).", "optB88-vdW single point on a slab in our DFT code, with a search for lower electronic states, 2 runs (56 to 63 atoms): 45 to 49 s each on 16 vCPUs (AMD EPYC, Intel Xeon).", "RPBE single point on a slab in our DFT code, with a search for lower electronic states, 2 runs (56 to 63 atoms): 49 to 65 s each on 16 vCPUs (AMD EPYC, Intel Xeon).", "searches for saddles and their ends with a learned potential, and not DFT (63 atoms): 10 s on one shared H100.", "rev-vdW-DF2 force constants of an adsorbate by finite differences in our DFT code, 2 runs (63 atoms): 351 to 431 s each on 16 vCPUs (Intel Xeon)."]}